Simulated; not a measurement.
{"formula": "Ru2GaGe", "space_group": "P4/mmm", "property": "relaxed structure and formation energy", "method": {"name": "r²SCAN", "program": "dft", "known_error": "On alloys and other crystals with few anions or none in our tests, it missed measured formation enthalpies by 0.05 eV per atom and volumes by 1.5% on average. Its competing phases and elements may have used any of our builds. Put on one zero, their energies agreed within 0.13 meV per atom in nine of ten, but about one magnetic run in fifty ended in another state."}, "notes": ["A learned potential took the relaxation's first steps, and DFT finished it. No distortion of lower symmetry was looked for, except any that an order of spins or orbitals brings, so the crystal may be unstable against one.", "The hull is built from a list of measured and predicted phases of these elements, in the same method. Most of those were relaxed by a learned potential and then loosely by DFT, which in a few left the potential's cell as it was.", "In our tests the cohesive energies of 22 transition metals missed by 0.4 eV per atom on average, and a compound carries its elements' errors in proportion.", "The states at the Fermi level are averaged over about 0.1 eV.", "The formation energy is relative to hcp Ru, α-Ga and diamond Ge."], "values": {"formation_energy_eV_per_atom": -0.295, "energy_above_hull_meV_per_atom": 8, "cohesive_energy_eV_per_atom": 5.12, "band_gap_eV": 0.0, "states_at_fermi_level_per_eV_per_atom": 0.47, "unenhanced_sommerfeld_coefficient_mJ_per_K2_per_mol_of_atoms": 1.1, "density_g_per_cm3": 10.6, "volume_Å3_per_atom": 13.49, "magnetic_order": "none", "dimensions_of_bonding": 3, "is_polar": false, "nearest_neighbours_Å": {"Ru–Ga": 2.6, "Ru–Ge": 2.6}, "neighbours": {"Ru": "4 Ga at 2.60 Å, 4 Ge at 2.60 Å and 6 Ru at 3.00 Å", "Ga": "8 Ru at 2.60 Å, 2 Ga at 3.00 Å and 4 Ge at 3.00 Å", "Ge": "8 Ru at 2.60 Å, 2 Ge at 3.00 Å and 4 Ga at 3.00 Å"}, "lowest_mixture_of_other_formulas": [{"formula": "Ru3Ga2Ge", "space_group": "Cmmm", "share_of_atoms": 0.75, "formation_energy_eV_per_atom": -0.314, "structure_is_by_analogy": true}, {"formula": "Ru2Ge3", "space_group": "Pbcn", "share_of_atoms": 0.208, "formation_energy_eV_per_atom": -0.326, "structure_is_from": "the Materials Project"}, {"formula": "Ru", "share_of_atoms": 0.042}], "energy_above_that_mixture_meV_per_atom": 8}, "structure": {"cell": {"a": 4.242, "c": 2.999}, "sites": [["Ru", "2e", 0, 0.5, 0.5], ["Ga", "1a", 0, 0, 0], ["Ge", "1c", 0.5, 0.5, 0]], "relaxed_in": "r²SCAN", "before_relaxation": {"source": "a calculated one from the Open Quantum Materials Database", "space_group": "P4/mmm", "cell": {"a": 4.284, "c": 3.03}, "sites": [["Ru", "2e", 0, 0.5, 0.5], ["Ga", "1a", 0, 0, 0], ["Ge", "1c", 0.5, 0.5, 0]]}}, "notes_on_the_results": {"notes": ["Another structure of this formula, one from the Materials Project in space group Fm-3m, lies 7 meV per atom below the crystal. That structure has a formation energy of −0.302 eV per atom and 13.4 Å³ per atom, and is listed with 4 atoms in its primitive cell. On its own mesh of k-points, that structure's gap is zero in r²SCAN.", "No lower state came from starting with parallel spins."]}, "run_times": {"relaxation_and_ground_state": ["The learned potential PET-MAD, first guess at the structure, which DFT may not use (4 atoms): 15 s on 4 vCPUs (Intel Xeon).", "r²SCAN single point, 4 runs (4 atoms): from 7 s (588 k-points, light settings) to 10 s (588 k-points, spin-polarised, light settings) on 4 vCPUs, summing to 32 s.", "r²SCAN relaxation (4 atoms, 686 k-points, 4 steps): 10 s on 4 vCPUs (Intel Xeon).", "r²SCAN relaxation (4 atoms, 3,630 k-points, 4 steps): 9 s on 16 vCPUs (AMD EPYC).", "r²SCAN single point with band energies (4 atoms, 784 k-points, bands at 354 k-points): 9 s on 4 vCPUs (AMD EPYC).", "Together these used 6.8 vCPU-minutes."]}}